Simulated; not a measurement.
{"formula": "Ba2PdH4", "space_group": "Pnma", "property": "vacancy", "of": {"defect": "Pd vacancy", "charge": 0}, "method": {"name": "r²SCAN supercell, relaxed in a fixed cell", "program": "dft", "known_error": "In 25 pure metals the vacancy's energy was 0.3 eV from the measured one on average and up to 1.1 eV off, and five vacancies other than O's in compounds with a gap were 0.2 to 1.1 eV too low; no alloy or metallic compound was checked, and of magnetic compounds only two oxides, whose O vacancies were 0.3 and 0.9 eV too high."}, "notes": ["It is in a supercell of 112 atoms that repeats every 13.0 Å.", "In the compound the chemical potential of Pd is at most its element's, and wherever it is lower, the vacancy costs less by as much.", "Only the neutral defect was calculated, though in a crystal with a gap a charged one may cost less.", "The remaining notes are on the crystal's structure and ground state.", "The gap in r²SCAN is typically 20 to 30% too narrow, by our tests."], "structure": {"cell": {"a": 8.052, "b": 5.775, "c": 10.183}, "sites": [["Ba", "4c", 0.0131, 0.25, 0.1668], ["Ba", "4c", 0.3539, 0.25, 0.9034], ["Pd", "4c", 0.259, 0.25, 0.5804], ["H", "4c", 0.1715, 0.25, 0.4196], ["H", "4c", 0.4764, 0.25, 0.6112], ["H", "8d", 0.1787, 0.5048, 0.6561]], "relaxed_in": "r²SCAN", "starting_structure": "a calculated one from the Materials Project"}, "values": {"formation_energy_with_its_atom_put_in_its_element_eV": 1.28, "the_same_with_no_atom_moved_eV": 1.71, "element_as": "fcc Pd (space group Fm-3m, ferromagnetic in r²SCAN, unlike the real metal; the moments lower that metal by about 10 meV per Pd atom)", "change_of_net_moment_muB": 0.0}, "ground_state": {"method": "r²SCAN", "program": "dft", "energy_above_hull_meV_per_atom": 0, "magnetic_order": "none"}, "notes_on_the_results": {"notes": ["Relaxing moves the nearest atoms: 4 H by 0.13 to 0.25 Å outwards.", "The crystal's gap in r²SCAN is 1.87 eV, and the vacancy leaves no level deep in it, and no free electrons or holes.", "A learned potential (PET-OMat) gave DFT its first guess, and found no other low minimum by pushing the atoms around this vacancy. From the undistorted crystal, DFT reached the same energy. Four further starting structures for DFT had a new bond between two of the vacancy's anions. Those gave no clearly lower form."]}, "run_times": {"this_property": ["The learned potential PET-OMat, relaxations of a supercell with a vacancy (111 atoms, 1 defect position): 70 s on 16 vCPUs (AMD EPYC).", "r²SCAN relaxation in a fixed cell, 7 runs (4 k-points): from 16 s (112 atoms, 4 steps) to 2.2 min (111 atoms, 12 steps) on 16 vCPUs, summing to 7.4 min.", "r²SCAN single point, 14 runs (111 atoms): from 22 s (4 k-points, spin-polarised) to 2.2 min (16 k-points) on 16 vCPUs, summing to 15 min.", "r²SCAN single point, 2 runs (28 atoms): 20 s (16 k-points) and 24 s (64 k-points) on 4 vCPUs (Intel Xeon).", "Together these used 6.3 vCPU-hours.", "Its runs, timed or not, include those on the perfect crystal, but not any shared ones behind its element's energy."]}}